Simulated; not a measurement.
{"formula": "TlAgTcBr6", "space_group": "P312", "property": "magnetic ordering temperature, exchange couplings and magnons", "method": {"name": "r²SCAN+rVV10 fit to collinear orders' energies, with a classical Monte Carlo", "program": "The DFT code and UppASD 6.0.2", "known_error": "On insulators in our tests, it came within a quarter of the measured ordering temperature for 8 of 17, and was mostly too high."}, "notes": ["These values belong to the calculated collinear order, which may well not be the real one, and another order would have others.", "The couplings are from the energies of collinear orders, with the relaxed crystal held. 10 runs were made, in cells of up to 36 atoms. The k-meshes have 32 to 75 points. The order's distortion, which is averaged out of the structure, is left out of these runs too. It lowers the calculated order, so the model can understate that order's stability and its ordering temperature.", "The model leaves out anisotropy, which can hold a collinear order against a small gain.", "The Curie–Weiss temperature is much rougher than an ordering temperature, and can have the wrong sign where couplings compete.", "A coupling's neighbours are the number of such pairs that an atom of its first site has, on average.", "With the same couplings, quantum spins S would have mean-field and Curie–Weiss temperatures (S + 1)/S times as large as these classical ones.", "The values leave out spin–orbit coupling.", "The remaining notes are on the crystal's structure and ground state.", "Without a U, the gap in r²SCAN+rVV10 of a compound with moments on an open d shell can be several times too narrow.", "r²SCAN+rVV10 can choose the wrong magnetic order, or give one to a crystal that really has none."], "caution": "Some of these results are doubtful; see the notes after them.", "values": {"neel_temperature_K": null, "mean_field_temperature_K": null, "curie_weiss_temperature_K": -75, "model_keeps_the_order": false, "magnon_bandwidth_meV": null, "mean_spins_with_what_they_induce_μB": {"Tc": 3.0}, "chief_couplings": [{"pair": "Tc–Tc", "distance_Å": 6.65, "neighbours": 2, "spins": "opposed", "J_meV": -2.89}, {"pair": "Tc–Tc", "distance_Å": 7.06, "neighbours": 6, "spins": "67% opposed", "J_meV": -1.92}, {"pair": "Tc–Tc", "distance_Å": 9.7, "neighbours": 12, "spins": "33% opposed", "J_meV": -0.17}]}, "structure": {"cell": {"a": 7.058, "c": 6.655}, "sites": [["Tl", "1a", 0, 0, 0], ["Ag", "1d", "1/3", "2/3", 0.5], ["Tc", "1f", "2/3", "1/3", 0.5], ["Br", "6l", 0.387, 0.0338, 0.7211]], "relaxed_in": "r²SCAN+rVV10", "starting_structure": "a calculated one from the Alexandria database"}, "ground_state": {"method": "r²SCAN+rVV10", "program": "dft", "energy_above_hull_meV_per_atom": 64, "magnetic_order": "antiferromagnetic"}, "notes_on_the_results": {"notes": ["They are fitted to E = −Σ J e·e over pairs of unit vectors, so a positive J favours parallel spins. There are 3 couplings, out to 9.7 Å, which take in those of longer bonds. The fit misses the energies by 0.01 meV per spin, where those energies span 14 meV per spin.", "All of one atom's couplings add up to: Tc +8.96 meV. In such a sum each counts as positive where it favours this order. In the model, parallel spins lie 14 meV per spin above this order, with the structure held.", "Cooled in UppASD, the model ends in a spiral or canted state, 0.79 meV per spin below this order. That gain is 15.0% of the cooled state's energy. In that state the Tc–Tc pairs at 7.06 Å that are parallel in this order have a mean cosine of −0.50, and the Tc–Tc pairs at 7.06 Å that are opposed in this order have a mean cosine of −0.50.", "In a classical Monte Carlo (UppASD) the cooled state orders at 22 K, against 41 K in mean field. Since that state isn't the collinear order that was calculated, neither of its temperatures is given as a value.", "The remaining notes are on the crystal's structure and ground state.", "In its magnetic order, a distortion strains the crystal by up to 0.9% and shifts atoms by up to 0.03 Å, which is averaged out in the structure that is given."]}, "run_times": {"this_property": ["r²SCAN+rVV10 single point, 10 runs (spin-polarised): from 48 s (18 atoms, 75 k-points) to 16 min (36 atoms, 32 k-points) on 4 vCPUs (Intel Xeon), summing to 45 min.", "UppASD, classical Heisenberg Monte Carlo temperature scan with the model's ground state (2 spins and 20 couplings per cell, supercells of some thousands of spins): 28 s on 16 vCPUs (AMD EPYC).", "Together these used 3.1 vCPU-hours."]}}